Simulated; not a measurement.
{"formula": "TaNi4P2", "space_group": "P4_2/mnm", "property": "optical response and colour of a metal", "method": {"name": "r²SCAN", "program": "dft", "known_error": "In our tests on 21 metals, its reflectance near 633 nm missed the measured one by 4 percentage points in the median, but by 19 to 28 in copper, TiN and AuAl₂, and in an earlier test by 38 in VN."}, "notes": ["The spectrum is that of independent particles, without local fields or spin–orbit coupling. The free electrons' damping isn't calculated, but taken as 0.1 eV. The transitions between bands are smeared by 0.1 eV, and their lifetimes, which would smooth peaks and dips, are left out.", "A reflectance is a flat surface's at normal incidence, and the colour is that of its mirror reflection in daylight. They and ε are means over polarisations. The film is free-standing and has that mean ε, and the sunlight is AM1.5G. The sphere is far smaller than the wavelength, and a value for a range is a mean over photon energy.", "The lowest plasmon is taken as the first energy at which ε₁ rises through zero with an ε₂ under 2, or under 5 if that zero is sharp. The strongest peak of energy loss can lie far higher. Over 8 eV ε₁ often grazes zero, so the plasmon can be many eV wide, and another zero could have counted. Its energy hasn't been tested against measurement."], "values": {"unscreened_plasma_energy_of_free_electrons_eV": 2.81, "least_unscreened_plasma_energy_over_polarisations_eV": 2.71, "polarisation_of_plasmon_and_onset": "none, as they are those of the mean ε", "lowest_plasmon_eV": 22.48, "interband_onset_eV": null, "reflectance_percent": {"450 nm": 42, "550 nm": 45, "633 nm": 49, "650 nm": 49}, "permittivity_at_633_nm": {"ε1": 1.3, "ε2": 16}, "interband_ε2": {"0.5 eV": 86, "0.75 eV": 69, "1 eV": 41, "1.25 eV": 28, "1.5 eV": 21, "2 eV": 16, "3 eV": 13, "5 eV": 9.2}, "colour_CIELAB": {"L*": 74, "a*": 1, "b*": 4, "C*": 4}, "sunlight_absorbed_by_an_opaque_piece_percent": 44, "daylight_through_a_10_nm_film_percent": 30, "width_of_hyperbolic_range_eV": 0.0, "absorption_of_a_small_sphere_in_water_um2_per_um3": {"400 to 700 nm": 15, "700 to 1350 nm": 6.1}, "mean_interband_ε2_from_800_to_2500_nm": 46}, "structure": {"cell": {"a": 6.782, "c": 3.502}, "sites": [["Ta", "2a", 0, 0, 0], ["Ni", "8i", 0.1705, 0.5809, 0], ["P", "4f", 0.2783, 0.2783, 0]], "relaxed_in": "r²SCAN", "starting_structure": "a calculated one, made by putting other elements into a structure from the Materials Project or the Crystallography Open Database and relaxing it with the learned potential PET-OMat"}, "ground_state": {"method": "r²SCAN", "program": "dft", "energy_above_hull_meV_per_atom": 2, "magnetic_order": "none"}, "notes_on_the_results": {"notes": ["The free electrons' plasma energy is 2.81 eV (2.7 across c and 3.0 along c). The mean ε₁ first rises through zero at 0.51 eV, but with an ε₂ of 91 that is too damped to count as a plasmon. The lowest zero that is sharp, or has little loss, is the plasmon at 22.48 eV.", "The mean ε₂ of the transitions between bands is already over 1 at 0.3 eV, the lowest energy that is looked at, so no onset is given. A clear window, in which it stays under 1 just above the plasmon, is looked for only where the plasmon lies under 5 eV.", "At 633 nm, depending on the polarisation, it reflects 47% across c and 53% along c, a contrast of 5 points by the unrounded values.", "The absorption of a small sphere of it in water has no strong, clear peak between 0.5 and 5 eV, but rises to 49 μm² per μm³ by 5 eV. The sphere's plasmon needs ε₁ near −3.5 and a small ε₂.", "From 6.05 eV to 7.13 eV, ε₁ is negative for one polarisation and positive for another, and that is the widest of several such stretches. But to count as hyperbolic it has to be larger in size than ε₂ in both, and no such range is 0.05 eV wide. Within that stretch it comes nearest at 6.28 eV, where ε is 1.1 + 7.5i across c and −1.0 + 8.3i along c."]}, "run_times": {"this_property": ["r²SCAN single point with independent-particle optics (14 atoms, 384 k-points, 96-point k-mesh for the optics, 199 bands, k·p interpolation between the k-points): 1.8 min on 4 vCPUs (AMD EPYC)."]}}